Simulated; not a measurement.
{"formula": "KIn(SeO3)2", "space_group": "Pnma", "property": "phonon spectrum", "method": {"name": "harmonic phonons by finite displacements in r²SCAN", "program": "The DFT code for the forces and phonopy 4.13 for the interpolation, with our own scripts for the force constants and sums", "known_error": "In our tests of r²SCAN on insulators without moments, the highest optical frequency at Γ, without any longitudinal shift, was typically 1.3% from the measured one (91 crystals) and the entropy at 298 K 1.2% (62), with nine in ten within about 6 and 4%, but one soft polar mode was 30% too low."}, "notes": ["The force constants are from frozen waves at 8 distinct wavevectors, on a superlattice that is at least 11 Å across.", "The LO–TO splitting is from Born charges and ε∞ found by perturbation theory with r²SCAN.", "The optical frequencies at Γ are without the shift of the longitudinal modes.", "The sums over the modes are given whether or not the crystal survives to each temperature, and leave out anharmonicity and thermal expansion.", "An instability between the calculated wavevectors could be missed, as could a weak one to a uniform strain.", "The Debye temperature is that of a Debye spectrum with the same mean frequency, and can lie far from the usual one, which rests on the sound waves.", "The dispersion's lines are in the reciprocal axes of the conventional cell, and run from Γ up to the wave that doubles the primitive cell. A point with * is interpolated, which is least sure for the lowest branches, and can make a real mode imaginary. At ζ = 0 the longitudinal modes have their shift for that direction. Only the lowest and the highest modes are listed, and … stands for the rest.", "Wavevectors q are in the reciprocal axes of the conventional cell.", "The remaining notes are on the crystal's structure and ground state.", "The gap in r²SCAN is typically 20 to 30% too narrow, by our tests."], "structure": {"cell": {"a": 13.27, "b": 5.579, "c": 8.393}, "sites": [["K", "4c", 0.1232, 0.25, 0.007], ["In", "4c", 0.3994, 0.25, 0.1918], ["Se", "4c", 0.2073, 0.25, 0.4856], ["Se", "4c", 0.4379, 0.25, 0.7916], ["O", "4c", 0.331, 0.25, 0.4279], ["O", "4c", 0.4863, 0.25, 0.9779], ["O", "8d", 0.0006, 0.5143, 0.2064], ["O", "8d", 0.2111, 0.0128, 0.6136]], "relaxed_in": "r²SCAN", "starting_structure": "a measured one from the Crystallography Open Database"}, "values": {"has_imaginary_modes": false, "highest_frequency_cm-1": 867, "optical_frequencies_at_gamma_cm-1": [50, 54, 58, 58, 58, 64, 68, 68, 72, 79, 80, 83, 96, 97, 98, 105, 106, 107, 108, 109, 109, 117, 120, 120, 121, 126, 130, 137, 139, 139, 140, 140, 143, 145, 147, 148, 149, 152, 152, 158, 162, 164, 169, 170, 175, 176, 179, 184, 187, 193, 194, 195, 205, 213, 216, 223, 225, 240, 243, 283, 286, 290, 290, 295, 305, 311, 314, 323, 325, 351, 358, 361, 363, 375, 377, 392, 393, 394, 396, 403, 406, 406, 406, 415, 417, 475, 477, 488, 494, 505, 509, 510, 511, 676, 678, 679, 680, 680, 693, 707, 708, 711, 716, 726, 750, 759, 782, 785, 803, 826, 828, 833, 841, 845, 845, 849, 850], "highest_longitudinal_frequency_at_gamma_cm-1": 867, "frequencies_at_zone_boundary_cm-1": {"q = (1/2, 0, 0)": [29, 29, 29, 29, 40, 40, 62, 62, 66, 66, 75, 75, 81, 81, 83, 83, 100, 100, 104, 104, 108, 108, 112, 112, 115, 115, 129, 129, 129, 129, 134, 134, 134, 134, 140, 140, 149, 149, 149, 149, 154, 154, 157, 157, 171, 171, 172, 172, 179, 179, 182, 182, 194, 194, 207, 207, 211, 211, 225, 225, 241, 241, 284, 284, 290, 290, 307, 307, 312, 312, 325, 325, 355, 355, 362, 362, 376, 376, 392, 392, 396, 396, 405, 405, 406, 406, 416, 416, 481, 481, 501, 501, 510, 510, 510, 510, 677, 677, 679, 679, 686, 686, 707, 707, 714, 714, 754, 754, 772, 772, 799, 799, 827, 827, 839, 839, 846, 846, 850, 850], "q = (1/2, 0, 1/2)": [31, 31, 49, 49, 55, 55, 57, 57, 72, 72, 76, 76, 80, 80, 86, 86, 92, 92, 94, 94, 102, 102, 104, 104, 120, 120, 126, 126, 130, 130, 138, 138, 139, 139, 152, 152, 153, 153, 155, 155, 159, 159, 164, 164, 164, 164, 166, 166, 170, 170, 181, 181, 196, 196, 204, 204, 209, 209, 224, 224, 242, 242, 287, 287, 292, 292, 295, 295, 314, 314, 331, 331, 357, 357, 360, 360, 378, 378, 392, 392, 399, 399, 407, 407, 407, 407, 415, 415, 486, 486, 493, 493, 501, 501, 511, 511, 676, 676, 680, 680, 710, 710, 710, 710, 713, 713, 735, 735, 761, 761, 802, 802, 828, 828, 837, 837, 851, 851, 860, 860], "q = (0, 0, 1/2)": [37, 37, 46, 46, 50, 50, 60, 60, 68, 68, 76, 76, 81, 81, 87, 87, 93, 93, 96, 96, 104, 104, 108, 108, 115, 115, 123, 123, 128, 128, 140, 140, 143, 143, 150, 150, 154, 154, 157, 157, 157, 157, 160, 160, 165, 165, 167, 167, 170, 170, 182, 182, 194, 194, 206, 206, 209, 209, 223, 223, 242, 242, 287, 287, 290, 290, 298, 298, 312, 312, 332, 332, 356, 356, 361, 361, 378, 378, 392, 392, 397, 397, 407, 407, 410, 410, 415, 415, 482, 482, 495, 495, 501, 501, 511, 511, 676, 676, 681, 681, 709, 709, 709, 709, 711, 711, 746, 746, 754, 754, 806, 806, 824, 824, 838, 838, 851, 851, 861, 861], "q = (0, 1/2, 1/2)": [55, 55, 61, 61, 73, 73, 80, 80, 82, 82, 86, 86, 94, 94, 98, 98, 102, 102, 103, 103, 114, 114, 114, 114, 115, 115, 128, 128, 134, 134, 141, 141, 148, 148, 154, 154, 161, 161, 161, 161, 170, 170, 175, 175, 176, 176, 182, 182, 188, 188, 194, 194, 200, 200, 206, 206, 232, 232, 241, 241, 262, 262, 268, 268, 279, 279, 284, 284, 309, 309, 315, 315, 344, 344, 348, 348, 389, 389, 392, 392, 398, 398, 403, 403, 415, 415, 419, 419, 479, 479, 486, 486, 498, 498, 499, 499, 678, 678, 684, 684, 728, 728, 734, 734, 735, 735, 742, 742, 801, 801, 820, 820, 821, 821, 830, 830, 844, 844, 849, 849], "q = (1/2, 1/2, 1/2)": [58, 58, 58, 58, 76, 76, 76, 76, 83, 83, 83, 83, 94, 94, 94, 94, 108, 108, 108, 108, 114, 114, 114, 114, 119, 119, 119, 119, 137, 137, 137, 137, 152, 152, 152, 152, 162, 162, 162, 162, 172, 172, 172, 172, 179, 179, 179, 179, 190, 190, 190, 190, 204, 204, 204, 204, 236, 236, 236, 236, 265, 265, 265, 265, 281, 281, 281, 281, 312, 312, 312, 312, 346, 346, 346, 346, 391, 391, 391, 391, 400, 400, 400, 400, 417, 417, 417, 417, 482, 482, 482, 482, 498, 498, 498, 498, 681, 681, 681, 681, 731, 731, 731, 731, 739, 739, 739, 739, 808, 808, 808, 808, 827, 827, 827, 827, 846, 846, 846, 846], "q = (0, 1/2, 0)": [64, 64, 66, 66, 75, 75, 76, 76, 83, 83, 87, 87, 89, 89, 91, 91, 102, 102, 106, 106, 112, 112, 117, 117, 121, 121, 132, 132, 138, 138, 140, 140, 142, 142, 148, 148, 156, 156, 164, 164, 168, 168, 178, 178, 179, 179, 181, 181, 192, 192, 193, 193, 204, 204, 204, 204, 232, 232, 236, 236, 260, 260, 266, 266, 280, 280, 286, 286, 309, 309, 316, 316, 346, 346, 347, 347, 390, 390, 391, 391, 398, 398, 401, 401, 415, 415, 416, 416, 472, 472, 489, 489, 495, 495, 505, 505, 679, 679, 685, 685, 731, 731, 735, 735, 736, 736, 746, 746, 805, 805, 820, 820, 828, 828, 829, 829, 841, 841, 842, 842], "q = (1/2, 1/2, 0)": [65, 65, 65, 65, 75, 75, 75, 75, 83, 83, 83, 83, 90, 90, 90, 90, 107, 107, 107, 107, 114, 114, 114, 114, 126, 126, 126, 126, 138, 138, 138, 138, 148, 148, 148, 148, 160, 160, 160, 160, 171, 171, 171, 171, 180, 180, 180, 180, 194, 194, 194, 194, 203, 203, 203, 203, 235, 235, 235, 235, 262, 262, 262, 262, 284, 284, 284, 284, 312, 312, 312, 312, 346, 346, 346, 346, 391, 391, 391, 391, 400, 400, 400, 400, 416, 416, 416, 416, 479, 479, 479, 479, 502, 502, 502, 502, 682, 682, 682, 682, 732, 732, 732, 732, 742, 742, 742, 742, 812, 812, 812, 812, 828, 828, 828, 828, 842, 842, 842, 842]}, "dispersion_cm-1": {"(ζ, 0, 0)": {"ζ = 0": [0, 0, 0, 50, 54, 58, 58, 58, 64, 68, 68, 72, 79, 80, 83, 96, 97, 98, "…", 841, 845, 848, 849, 850], "ζ = 1/4*": [15, 15, 20, 42, 46, 51, 60, 63, 64, 67, 72, 73, 79, 81, 82, "…", 841, 845, 847, 849, 850], "ζ = 1/2": [29, 29, 29, 29, 40, 40, 61, 61, 66, 66, 75, 75, 81, 81, 83, 83, 100, 100, 104, 104, 108, 108, 112, 112, 115, 115, 129, 129, 129, 129, 134, 134, "…", 799, 799, 827, 827, 839, 839, 846, 846, 850, 850]}, "(0, ζ, 0)": {"ζ = 0": [0, 0, 0, 50, 54, 58, 58, 58, 64, 68, 68, 74, 79, 80, 83, 96, 98, 99, "…", 841, 845, 845, 849, 850], "ζ = 1/4*": [35, 38, 56, 60, 61, 64, 70, 72, 73, 84, 90, 90, 90, 95, 96, "…", 836, 841, 844, 847, 848], "ζ = 1/2": [64, 64, 66, 66, 75, 75, 76, 76, 83, 83, 87, 87, 89, 89, 91, 91, 102, 102, 105, 105, 112, 112, 117, 117, 121, 121, 132, 132, 138, 138, "…", 820, 820, 828, 828, 829, 829, 841, 841, 842, 842]}, "(0, 0, ζ)": {"ζ = 0": [0, 0, 0, 50, 54, 58, 58, 58, 64, 68, 72, 72, 79, 80, 83, 96, 97, 98, 105, "…", 841, 845, 849, 850, 867], "ζ = 1/4*": [24, 26, 26, 42, 54, 55, 59, 63, 65, 71, 73, 74, 82, 83, 83, "…", 840, 849, 851, 853, 865], "ζ = 1/2": [37, 37, 46, 46, 50, 50, 60, 60, 68, 68, 76, 76, 81, 81, 87, 87, 93, 93, 96, 96, 104, 104, 108, 108, 115, 115, 123, 123, 128, 128, "…", 806, 806, 824, 824, 838, 838, 851, 851, 861, 861]}}, "density_of_states": {"bin_width_cm-1": 50, "percent_of_modes": [2, 13, 15, 15, 6, 5, 5, 7, 5, 4, 2, 0, 0, 4, 6, 2, 8, 1]}, "mean_frequency_cm-1": 334, "mean_frequency_by_element_cm-1": {"K": 138, "In": 164, "Se": 254, "O": 422}, "debye_temperature_of_the_mean_frequency_K": 641, "widest_gap_cm-1": 160, "branch_groups": [{"branches": 72, "range_cm-1": [0, 334], "kinetic_energy_percent": {"O": 43, "Se": 24, "K": 17, "In": 16}}, {"branches": 4, "range_cm-1": [344, 363], "kinetic_energy_percent": {"O": 80, "Se": 15}}, {"branches": 12, "range_cm-1": [375, 419], "kinetic_energy_percent": {"O": 87}}, {"branches": 8, "range_cm-1": [472, 515], "kinetic_energy_percent": {"O": 80, "Se": 17}}, {"branches": 24, "range_cm-1": [675, 867], "kinetic_energy_percent": {"O": 86, "Se": 14}}], "zero_point_energy_meV_per_atom": 62.2, "vibrational_free_energy_meV_per_atom": {"50 K": 62, "100 K": 59, "200 K": 46, "298 K": 26, "600 K": -75, "1000 K": -264}, "vibrational_entropy_J_per_K_mol_atoms": {"50 K": 2.4, "100 K": 7.6, "200 K": 16.8, "298 K": 23.9, "600 K": 39.0, "1000 K": 51.1}, "isochoric_heat_capacity_J_per_K_mol_atoms": {"50 K": 4.8, "100 K": 10.3, "200 K": 16.3, "298 K": 19.5, "600 K": 23.1, "1000 K": 24.2}, "isochoric_specific_heat_at_298_K_J_per_g_K": 0.477, "mean_on_site_force_constant_N_per_m": {"K": 48, "In": 248, "Se": 554, "O": 227}, "rms_displacement_along_one_axis_at_298_K_Å": {"K": 0.123, "In": 0.089, "Se": 0.097, "O": 0.123}, "rms_displacement_along_one_axis_at_0_K_Å": {"K": 0.059, "In": 0.036, "Se": 0.041, "O": 0.065}, "rms_displacement_by_axis_at_298_K_Å": {"K": {"a": 0.122, "b": 0.113, "c": 0.133}, "In": {"a": 0.096, "b": 0.079, "c": 0.091}, "Se": {"a": 0.093, "b": 0.088, "c": 0.109}, "O": {"a": 0.124, "b": 0.11, "c": 0.133}}}, "ground_state": {"method": "r²SCAN", "program": "dft", "energy_above_hull_meV_per_atom": 0, "magnetic_order": "none"}, "notes_on_the_results": {"notes": ["The zone's boundary is listed only where a wave doubles the cell. The softest mode there has 39% of its kinetic energy on Se, 29% on In and 23% on O, and moves the atoms mostly along b."]}, "run_times": {"this_property": ["r²SCAN single point (40 atoms, 32 k-points): 95 s on 4 vCPUs (Intel Xeon).", "r²SCAN single point, 151 runs: from 23 s (40 atoms, 32 k-points) to 96 s (80 atoms, 16 k-points) on 16 vCPUs (Intel Xeon), summing to 2.4 h.", "r²SCAN DFPT permittivity and Born charges with their ground state (40 atoms, 16 k-points, further k-points of its own for the field's response): 81 s on 16 vCPUs (Intel Xeon).", "phonopy, phonon spectrum and thermal properties from given force constants (40 atoms): 9 s on 4 vCPUs (AMD EPYC).", "phonopy, phonon density of states from given force constants (40 atoms): 6 s on 4 vCPUs (AMD EPYC).", "phonopy, phonon dispersion from given force constants (40 atoms): 3 s on 4 vCPUs (AMD EPYC).", "Together these used 39 vCPU-hours."]}}